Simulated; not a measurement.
{"fragment": "SiHI2", "formula": "SiHI2", "covered_by": "CH2CHCH2*, 6 in the cell, or 5.2 a nm²", "face": "NiSi₂(111)", "about": "Part of a network of reactions for the thermal atomic layer deposition of NiSi2 on itself. The slab was cut from the crystal at rev-vdW-DF2's lattice (a = 5.437 Å), and is 10.9 Å thick, with its lowest 50% of atoms held and Si outermost. In rev-vdW-DF2 it had the lowest surface energy of 18 endings of 9 low-index faces that aren't polar, each in its smallest cell, at chemical potentials midway between those of the film's equilibria with its two neighbouring solids. In rev-vdW-DF2's tests of this slab with Cl, CO and an adatom, a finer k-mesh than the energies' moved an energy of adsorption by up to 0.02 eV (2.5%), a wider cell (where the site was the same) by 0.009 eV (1.1%), and more held layers by 0.01 eV (1.2%), where the percentages are of those energies' mean size.", "method": "Plane-wave PAW DFT in our DFT code. rev-vdW-DF2 made the structures and vibrations, from starts that learned potentials proposed, and r²SCAN+rVV10, optB88-vdW and RPBE are single points on those structures. optB88-vdW is close kin to rev-vdW-DF2, so their agreement shows little. RPBE has no dispersion, so it binds large fragments too weakly, to the slab and to each other. A star marks what is adsorbed. Energies are electronic, with no zero-point energy unless they say so. PET-MAD ran with D3 dispersion. The slab is Ni36Si72, with its lowest 54 atoms held, in a cell of 1.15 nm² by 32.5 Å, with a dipole correction. Its k-mesh is 2×2 shifted for structures and 3×3 shifted for energies, which are extrapolated from a Gaussian smearing of 0.2 eV. Each energy had a search for lower electronic states. rev-vdW-DF2's also tested for a magnet, and the other methods have spin only where it found one. In a bond or a structure the slab's atoms are marked (s) and the layer's (l), and z is from the slab's highest atom under the layer alone. Atoms count as bonded within 1.22 times the sum of their covalent radii plus 0.1 Å, and hollows of different stacking aren't told apart. Wavenumbers are with the slab held still, so by the reduced mass the stretch of a bond to one of its atoms is too low, by up to about half where that atom is much the lighter. The layer is held still too, so the stretch of a heavy atom's bond to one of its light atoms can be several times too low. The layer's copies are spectators, and whatever the equation names is added to them. Every structure has that same count, which stay whole on the slab but are arranged anew, and its energy is taken against the layer alone, as its own search arranged it, which needn't be the lowest way. What is added can squeeze the spectators into the rest of a small cell, which can cost more than on a wide face at this coverage. Only a metal atom that is added, bare or in a complex, may bond to spectators, and not if one of its ligands is their like. Any other bond to one counts as another species, and so as another step. Whether such a layer would form, or last at a process's temperature, isn't tested here.", "the_layer_alone_in_rev-vdW-DF2": {"copies_by_their_bonds": {"C to 1 Si": 4, "C to 1 Si (×3)": 2}, "it_rebuilds_the_face": "It moves atoms of the slab by up to about 0.9 Å."}, "known_errors": ["Against 9 binding energies of H, O and small molecules on Ru, Rh and Ir, derived from measurements, the mean absolute error was 0.33 eV (29% of the mean size) in rev-vdW-DF2, 0.49 (43%) in r²SCAN+rVV10, 0.33 (29%) in optB88-vdW and 0.29 (25%) in RPBE. In rev-vdW-DF2, all of them were too strong. RPBE's error is mostly that of NH₃ and two alkanes, which it binds too weakly or not at all. In rev-vdW-DF2, 7 differences between them of over 0.2 eV (0.61 on average) were 25% off, and 100% had the right sign. So rev-vdW-DF2 missed our pass mark (0.2 eV and 25%, with differences under 50% off and 85% right in sign). Trends between faces are barely tested. No measured case had a halogen, a precursor or a large ligand, or was on Mo or a compound.", "That check is of clean faces. Among spectators only two values were checked, water's binding among O on Ru and CO's barrier to burning among O on Rh (with 0.44 of a layer, against the measured 0.5), and the mean absolute error was 0.18 eV (20% of the mean size) in rev-vdW-DF2, 0.33 (37%) in r²SCAN+rVV10, 0.18 (21%) in optB88-vdW and 0.27 (30%) in RPBE. These are too few for a pass.", "A lower arrangement may exist. A fragment that is no step's reactant has seldom had such a start.", "Of 161 random states and tops on covered faces, a search twice as long from another seed found one lower by over 0.1 eV for 29 (18%), by 1.12 eV at most, and only a higher one for 25. It found one for 1 of the 2 that had none.", "In 14 random cases with no spin in the narrower cells, VASP's r²SCAN+rVV10 gave the saddles' heights over their two ends within 0.008 eV of this program's on average (1.0% of their mean size), and 0.04 eV at worst."], "search": "The learned potential PET-MAD relaxed 121 starts, and then 96 changes to the lowest. Some were set aside, as it bonded to a spectator (11 starts); one of the slab's atoms left its site (9 starts); two spectators came within bonding distance (6 starts); a spectator rose out of contact with the slab (4 starts); a spectator broke up (3 starts); it broke up (3 starts). Another learned potential relaxed the lowest again. DFT relaxed 5 of the proposed structures.", "reaction": "2 HI(g) + SiH4(g) → SiHI2* + 2.5 H2(g)", "its_energy_eV": {"covered": {"rev-vdW-DF2": -1.12, "r²SCAN+rVV10": -1.33, "optB88-vdW": -1.2, "RPBE": 0.48, "range": "1.81 eV, 175% of their mean size (0.21 eV without RPBE)", "signs": "differ, but only by RPBE's"}, "clean": {"rev-vdW-DF2": -2.48, "r²SCAN+rVV10": -2.6, "optB88-vdW": -2.58, "RPBE": -1.54}}, "rise_from_the_clean_face_eV": {"rev-vdW-DF2": 1.35, "r²SCAN+rVV10": 1.27, "optB88-vdW": 1.38, "RPBE": 2.01, "range": "0.74 eV, 49% of their mean size (0.11 eV without RPBE)", "signs": "agree"}, "in_rev-vdW-DF2": {"bonded": "Si to 1 Si", "bonded_on_the_clean_face": "Si to 1 Si", "bonds_to_the_slab_Å": {"Si2–Si(s)": [2.41]}, "own_bonds_Å": {"I1–Si2": 2.52, "Si2–H3": 1.49, "Si2–I4": 2.52}, "bader_charge_e": -0.2, "bader_charges_e": {"I1": -0.45, "Si2": 1.29, "H3": -0.62, "I4": -0.42}, "work_function_eV": {"the_layer_alone": 3.99, "with_it": 4.43}, "wavenumbers_cm-1": "42 51 57 58 66 99 214 317 334 655 745 2196", "to_the_nearest_spectators_Å": ["Si2–H(l) 2.82", "I1–H(l) 2.88", "I4–H(l) 2.88"], "structure_Å": "I1 0.00 0.00 3.66; Si2 -1.44 0.77 1.75; H3 -2.54 -0.23 1.77; I4 -2.62 2.73 2.82; Si(s) -0.66 0.72 -0.53; H(l) -1.40 -2.04 1.62; H(l) 1.18 -1.89 1.85; H(l) -5.02 3.44 1.38"}, "run_times": ["a search for a fragment's layers with the learned potential PET-MAD (196 atoms): 9,263 s on 16 vCPUs (AMD EPYC).", "anneals by molecular dynamics, and relaxations with a learned potential, and not DFT (156 atoms): 119 s on one shared H100.", "relaxations with a learned potential, and not DFT, 2 runs (156 to 160 atoms): 1 to 2 s each on one shared H100.", "rev-vdW-DF2 relaxation of a slab in our DFT code, 10 runs (156 to 160 atoms): 158 to 388 s each on 16 vCPUs (AMD EPYC, Intel Xeon).", "rev-vdW-DF2 single point on a slab in our DFT code, with a search for lower electronic states, 4 runs (156 to 160 atoms): 42 to 817 s each on 16 vCPUs (AMD EPYC, Intel Xeon).", "a search for a fragment's poses with the learned potential PET-MAD (112 atoms): 665 s on 16 vCPUs (Intel Xeon).", "a search for a fragment's poses among spectators with the learned potential PET-MAD (160 atoms): 3,314 s on 16 vCPUs (Intel Xeon).", "r²SCAN+rVV10 single point on a slab in our DFT code, with a search for lower electronic states, 2 runs (156 to 160 atoms): 654 to 789 s each on 16 vCPUs (Intel Xeon).", "optB88-vdW single point on a slab in our DFT code, with a search for lower electronic states, 2 runs (156 to 160 atoms): 112 to 136 s each on 16 vCPUs (AMD EPYC, Intel Xeon).", "RPBE single point on a slab in our DFT code, with a search for lower electronic states, 2 runs (156 to 160 atoms): 60 to 71 s each on 16 vCPUs (AMD EPYC).", "rev-vdW-DF2 force constants of an adsorbate by finite differences in our DFT code (160 atoms): 1,600 s on 16 vCPUs (Intel Xeon)."]}